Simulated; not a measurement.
{"formula": "BaBr2", "space_group": "Pnma", "property": "relaxed structure and ground state", "method": {"name": "HSEsol", "program": "dft", "in_general": "The crystal is relaxed with density functional theory in a plane-wave PAW code, using HSEsol, a hybrid of PBEsol with a quarter of exact exchange at short range, with spin. DFT starts from a learned potential's guess (PET-MAD or PET-OMat) where that lies near the starting structure, and from the starting structure too where the guess goes far. A few collinear magnetic orders are tried wherever a moment survives, and the relaxation keeps the starting symmetry unless such an order lowers it. All this is at 0 K, for perfectly ordered crystals, without zero-point energy, spin–orbit coupling, a Hubbard U or long-range dispersion forces. Here r²SCAN relaxes each crystal first and searches its magnetic orders. HSEsol then relaxes it again on a coarser k-mesh, and its energy is corrected to the usual mesh by the change that r²SCAN shows between the two. In HSE06, where we tested it, that leaves an error of about 2 meV per atom in an insulator, and up to 20 in a metal. Where both functionals give a crystal no moments and a gap of over 0.15 eV, and r²SCAN shows that the coarser mesh displaces its structure, that is corrected in the same way.", "caveats": ["HSEsol keeps HSE06's screening length, which HSE06's authors chose partly by its agreement with 13 solids' measured band gaps, and this crystal may have been among them."]}, "values": {"volume_Å3_per_atom": 33.02, "density_g_per_cm3": 4.98, "formation_energy_eV_per_atom": -2.472, "band_gap_eV": 5.28, "least_direct_gap_eV": 5.28, "magnetic_order": "none"}, "structure": {"cell": {"a": 8.185, "b": 4.924, "c": 9.832}, "sites": [["Ba", "4c", 0.2468, 0.25, 0.1165], ["Br", "4c", 0.0264, 0.25, 0.8319], ["Br", "4c", 0.1422, 0.25, 0.4291]], "relaxed_in": "HSEsol", "starting_structure": "a measured one from the Crystallography Open Database", "before_relaxation": {"space_group": "Pnma", "cell": {"a": 8.276, "b": 4.956, "c": 9.919}, "sites": [["Ba", "4c", 0.2447, 0.25, 0.1149], ["Br", "4c", 0.0284, 0.25, 0.8401], ["Br", "4c", 0.1422, 0.25, 0.4272]]}}, "measured": ["Measured at an unlisted temperature: a = 8.276 Å, b = 4.956 Å and c = 9.919 Å (Brackett et al., Journal of Physical Chemistry 67, 2132, 1963; COD 1527183). The relaxed volume is 2.6% smaller. In the measured cell, the relaxed fractional coordinates put every atom within 0.09 Å of its measured place."], "notes_on_the_results": {"notes": ["Relaxed BaBr₂: space group Pnma, 12 atoms in the primitive cell, 33.02 Å³ per atom, 4.98 g/cm³", "Neighbours: Ba has 9 Br at 3.19 to 3.74 Å. Br1 has 5 Ba (1 at 3.33, 2 at 3.36 and 2 at 3.74 Å). Br2 has 4 Ba (1 at 3.19, 2 at 3.21 and 1 at 3.27 Å).", "Formation energy: −2.472 eV per atom, from bcc Ba (space group Im-3m) and solid Br₂ (space group Cmce).", "Magnetism: no moments.", "r²SCAN had relaxed the crystal to 34.57 Å³ per atom.", "Band gap (HSEsol): 5.28 eV, direct, at Γ. On this structure r²SCAN's gap is 4.78 eV, and direct."]}, "run_times": {"this_calculation": ["r²SCAN single point, 4 runs (12 atoms): from 9 s (108 k-points) to 13 s (8 k-points) on 4 vCPUs, summing to 44 s.", "r²SCAN relaxation (12 atoms, 24 k-points, 4 steps): 16 s on 4 vCPUs (AMD EPYC).", "HSEsol relaxation (12 atoms, 8 k-points, 4 steps): 69 s on 16 vCPUs (AMD EPYC).", "r²SCAN single point with band energies (12 atoms, 24 k-points, bands at 54 k-points): 8 s on 16 vCPUs (Intel Xeon).", "r²SCAN single point with band energies (12 atoms, 24 k-points, bands at 14 k-points): 6 s on 4 vCPUs (AMD EPYC).", "HSEsol single point with band energies (12 atoms, 16 k-points, bands at 1 k-point): 55 s on 16 vCPUs (Intel Xeon).", "Together these used 40 vCPU-minutes."]}}